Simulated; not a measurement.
{"formula": "K3SiF7", "space_group": "P4/mbm", "property": "phonon spectrum", "method": {"name": "harmonic phonons by finite displacements in r²SCAN", "program": "Our DFT code for the forces and phonopy 4.13 for the interpolation, with our own scripts for the force constants and sums", "known_error": "In our tests of r²SCAN, 11 of 136 crystals with a measured structure had an imaginary mode, and in 7 crystals whose lowest mode was at 20i to 73i cm⁻¹, VASP's lay within 9 cm⁻¹ of it."}, "notes": ["The force constants are from frozen waves at 6 distinct wavevectors, on a superlattice that is at least 11 Å across.", "The LO–TO splitting is from Born charges and ε∞ found by perturbation theory in our DFT code with r²SCAN.", "The optical frequencies at Γ are without the shift of the longitudinal modes.", "The zone's boundary is listed only where a wave doubles the cell.", "The dispersion's lines are in the reciprocal axes of the conventional cell, and run from Γ up to the wave that doubles the primitive cell. A point with * is interpolated, which is least sure for the lowest branches, and can make a real mode imaginary. At ζ = 0 the longitudinal modes have their shift for that direction.", "A negative frequency is an imaginary one.", "The remaining notes are on the crystal's structure and ground state.", "The gap of a halide in r²SCAN is typically 25 to 35% too narrow, by our tests."], "caution": "Some of these results are doubtful; see the notes after them.", "structure": {"cell": {"a": 7.623, "c": 5.521}, "sites": [["K", "2a", 0, 0, 0], ["K", "4h", 0.1919, 0.6919, 0.5], ["Si", "2d", 0, 0.5, 0], ["F", "2b", 0, 0, 0.5], ["F", "4g", 0.1567, 0.6567, 0], ["F", "8k", 0.3899, 0.8899, 0.2191]], "relaxed_in": "r²SCAN", "starting_structure": "a calculated one from the Materials Project"}, "values": {"has_imaginary_modes": true, "most_imaginary_frequency_cm-1": -43, "most_imaginary_at": "M", "highest_frequency_cm-1": 805, "optical_frequencies_at_gamma_cm-1": [21, 48, 69, 69, 71, 71, 83, 83, 89, 94, 101, 101, 107, 107, 113, 113, 114, 114, 136, 137, 137, 147, 149, 149, 150, 150, 153, 162, 162, 179, 180, 180, 182, 254, 257, 260, 260, 274, 290, 392, 398, 400, 402, 402, 402, 474, 474, 479, 479, 488, 488, 488, 489, 496, 521, 663, 665, 724, 724, 727, 729, 779, 779], "highest_longitudinal_frequency_at_gamma_cm-1": 800, "frequencies_at_zone_boundary_cm-1": {"M": [-43, -43, 44, 44, 69, 69, 75, 75, 80, 80, 88, 88, 94, 94, 106, 106, 108, 108, 115, 115, 133, 133, 144, 144, 146, 146, 153, 153, 158, 158, 160, 160, 166, 166, 216, 216, 255, 255, 259, 259, 282, 282, 394, 394, 400, 400, 402, 402, 474, 474, 484, 484, 488, 488, 488, 488, 514, 514, 664, 664, 724, 724, 728, 728, 803, 803], "A": [-37, -37, 70, 70, 78, 78, 81, 81, 86, 86, 97, 97, 97, 97, 102, 102, 103, 103, 115, 115, 139, 139, 148, 148, 157, 157, 161, 161, 162, 162, 173, 173, 177, 177, 183, 183, 256, 256, 257, 257, 286, 286, 392, 392, 394, 394, 406, 406, 472, 472, 479, 479, 498, 498, 504, 504, 509, 509, 663, 663, 713, 713, 764, 764, 772, 772], "R": [-16, -16, 72, 72, 80, 80, 83, 83, 86, 86, 87, 87, 90, 90, 108, 108, 108, 108, 123, 123, 134, 134, 146, 146, 151, 151, 157, 157, 163, 163, 170, 170, 176, 176, 191, 191, 255, 255, 257, 257, 287, 287, 394, 394, 395, 395, 407, 407, 471, 471, 477, 477, 493, 493, 504, 504, 513, 513, 663, 663, 724, 724, 760, 760, 768, 768], "X": [-9, -9, 57, 57, 61, 61, 79, 79, 82, 82, 87, 87, 91, 91, 97, 97, 108, 108, 108, 108, 133, 133, 136, 136, 146, 146, 150, 150, 158, 158, 168, 168, 171, 171, 214, 214, 256, 256, 259, 259, 282, 282, 396, 396, 400, 400, 402, 402, 473, 473, 483, 483, 487, 487, 490, 490, 509, 509, 664, 664, 728, 728, 749, 749, 787, 787], "Z": [12, 50, 70, 70, 75, 75, 75, 77, 77, 82, 82, 85, 90, 90, 108, 109, 109, 109, 127, 127, 133, 137, 143, 143, 150, 151, 160, 160, 161, 161, 163, 166, 172, 172, 179, 223, 256, 256, 256, 259, 279, 294, 389, 392, 398, 401, 406, 406, 472, 472, 476, 476, 494, 498, 500, 507, 507, 515, 661, 665, 713, 713, 747, 763, 763, 805]}, "dispersion_cm-1": {"(ζ, 0, 0)": {"ζ = 0": [0, 0, 0, 21, 48, 69, 71, 71, 78, 83, 89, 92, 94, 101, 101, 107, 107, 113, 113, 114, 120, 136, 137, 137, 147, 149, 150, 151, 151, 153, 162, 179, 180, 180, 182, 228, 254, 257, 259, 260, 274, 290, 392, 397, 400, 402, 402, 402, 474, 476, 479, 486, 488, 488, 488, 489, 496, 521, 663, 665, 724, 727, 729, 774, 779, 795], "ζ = 1/4*": [-10, 32, 32, 32, 47, 72, 73, 74, 76, 87, 89, 92, 94, 95, 97, 106, 107, 108, 108, 113, 124, 135, 136, 142, 142, 149, 149, 150, 152, 161, 162, 167, 176, 177, 199, 224, 255, 257, 259, 259, 277, 287, 393, 399, 400, 401, 402, 402, 474, 474, 480, 486, 487, 487, 489, 489, 501, 517, 663, 665, 727, 729, 731, 767, 782, 793], "ζ = 3/8*": [-16, 21, 46, 47, 61, 70, 70, 78, 80, 83, 89, 90, 92, 94, 96, 102, 106, 107, 108, 111, 128, 135, 136, 138, 144, 148, 149, 150, 155, 160, 165, 166, 172, 175, 207, 220, 255, 256, 259, 259, 279, 285, 394, 398, 400, 401, 402, 402, 473, 473, 482, 485, 487, 487, 489, 490, 505, 514, 663, 664, 727, 728, 740, 759, 784, 790], "ζ = 1/2": [-9, -9, 57, 57, 61, 61, 79, 79, 82, 82, 87, 87, 91, 91, 97, 97, 108, 108, 108, 108, 133, 133, 136, 136, 146, 146, 150, 150, 158, 158, 168, 168, 171, 171, 214, 214, 256, 256, 259, 259, 282, 282, 396, 396, 400, 400, 402, 402, 473, 473, 483, 483, 487, 487, 490, 490, 509, 509, 664, 664, 728, 728, 749, 749, 787, 787]}, "(ζ, ζ, 0)": {"ζ = 0": [0, 0, 0, 21, 48, 69, 71, 71, 78, 83, 89, 92, 94, 101, 101, 107, 107, 113, 113, 114, 120, 136, 137, 137, 147, 149, 150, 151, 151, 153, 162, 179, 180, 180, 182, 228, 254, 257, 259, 260, 274, 290, 392, 397, 400, 402, 402, 402, 474, 476, 479, 486, 488, 488, 488, 489, 496, 521, 663, 665, 724, 727, 729, 774, 779, 795], "ζ = 1/4*": [-29, -22, 34, 45, 66, 70, 76, 76, 78, 83, 86, 90, 91, 96, 99, 100, 106, 108, 115, 117, 130, 134, 135, 140, 145, 149, 150, 150, 156, 161, 162, 162, 172, 175, 205, 222, 255, 256, 259, 259, 278, 286, 393, 398, 399, 401, 402, 402, 473, 475, 482, 485, 487, 488, 488, 490, 504, 518, 663, 664, 724, 727, 728, 754, 790, 799], "ζ = 1/2": [-43, -43, 44, 44, 69, 69, 75, 75, 80, 80, 88, 88, 94, 94, 106, 106, 108, 108, 115, 115, 133, 133, 144, 144, 146, 146, 153, 153, 158, 158, 160, 160, 166, 166, 216, 216, 255, 255, 259, 259, 282, 282, 394, 394, 400, 400, 402, 402, 474, 474, 484, 484, 488, 488, 488, 488, 514, 514, 664, 664, 724, 724, 728, 728, 803, 803]}, "(0, 0, ζ)": {"ζ = 0": [0, 0, 0, 21, 48, 69, 69, 71, 71, 83, 83, 89, 94, 101, 107, 107, 109, 113, 113, 114, 114, 136, 137, 146, 147, 149, 149, 151, 151, 153, 162, 162, 180, 180, 182, 246, 254, 257, 259, 259, 274, 290, 392, 397, 400, 402, 402, 402, 474, 474, 479, 479, 488, 488, 489, 496, 497, 521, 663, 665, 724, 724, 727, 779, 779, 800], "ζ = 1/4*": [16, 44, 44, 49, 72, 72, 72, 76, 76, 80, 80, 85, 87, 104, 104, 107, 109, 109, 120, 120, 121, 140, 146, 146, 146, 147, 152, 156, 156, 161, 161, 161, 176, 176, 179, 236, 255, 258, 258, 258, 277, 292, 392, 393, 399, 401, 404, 404, 473, 473, 477, 477, 495, 495, 497, 497, 498, 518, 662, 665, 719, 719, 737, 771, 771, 802], "ζ = 1/2": [12, 50, 70, 70, 75, 75, 75, 77, 77, 82, 82, 85, 90, 90, 108, 109, 109, 109, 127, 127, 133, 137, 143, 143, 150, 151, 160, 160, 161, 161, 163, 166, 172, 172, 179, 223, 256, 256, 256, 259, 279, 294, 389, 392, 398, 401, 406, 406, 472, 472, 476, 476, 494, 498, 500, 507, 507, 515, 661, 665, 713, 713, 747, 763, 763, 805]}}, "density_of_states": {"bin_width_cm-1": 50, "percent_of_modes": [2, 17, 17, 15, 2, 9, 0, 6, 4, 11, 4, 0, 0, 3, 4, 5, 0], "percent_imaginary": 2.2}, "mean_frequency_cm-1": null, "zero_point_energy_meV_per_atom": null, "vibrational_entropy_J_per_K_mol_atoms": null, "isochoric_heat_capacity_J_per_K_mol_atoms": null}, "ground_state": {"method": "r²SCAN", "program": "our DFT code", "energy_above_hull_meV_per_atom": 0, "magnetic_order": "none"}, "notes_on_the_results": {"notes": ["There are imaginary modes at 4 of the 6 wavevectors that were calculated. The lowest calculated mode is 43i cm⁻¹ at M. It has 71% of its kinetic energy on F and 29% on K, and moves the atoms mostly perpendicular to c. F moves furthest. So the crystal would distort at 0 K, unless zero-point motion prevents it. Heat can make such a structure stable, which harmonic phonons can't show.", "The sums over the modes don't count as values, since they need every mode to be real. With every imaginary mode, which is 2.2% of all, taken as a real one of the same size, the sums over the zone give a mean frequency of 287 cm⁻¹, a zero-point energy of 53.4 meV per atom, and at 298 K an entropy of 27.7 and a heat capacity of 20.5 J/(K·mol of atoms). The lowest gap in the spectrum runs from 246 to 254 cm⁻¹."]}, "run_times": {"this_property": ["Our DFT code, r²SCAN single point, 15 runs (22 atoms, 32 k-points): 14 to 22 s each on 4 vCPUs (AMD EPYC), summing to 4.9 min.", "Our DFT code, r²SCAN single point, 38 runs (44 atoms, 16 k-points): 11 to 18 s each on 16 vCPUs (AMD EPYC), summing to 8.8 min.", "Our DFT code, r²SCAN DFPT permittivity and Born charges with their ground state (22 atoms, 36 k-points, further k-points of its own for the field's response): 10 s on 16 vCPUs (AMD EPYC).", "phonopy, phonon spectrum and thermal properties from given force constants (22 atoms): 4 s on 4 vCPUs (AMD EPYC).", "phonopy, phonon density of states from given force constants (22 atoms): 2 s on 4 vCPUs (AMD EPYC).", "phonopy, phonon dispersion from given force constants (22 atoms): 2 s on 4 vCPUs (AMD EPYC).", "Together these used 2.7 vCPU-hours."]}}